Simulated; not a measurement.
{"subject": "Diffusion of one In adatom at a B step (with a triangular microfacet) of Pd(111)", "series": ["Adatoms at a B step (with a triangular microfacet) of Pd(111), in which the adatom changes", "In adatoms at a B step (with a triangular microfacet) of metals' close-packed faces, in which the substrate's metal changes"], "substrate": "The cell has Pd₉₆ and one adatom, in 10.96 × 12.85 Å at 90°, and is 24.9 Å high. It was cut from the fcc crystal (a = 3.875 Å in PBEsol), with close-packed rows along x, and its lowest 48 atoms are held. The slab is the vicinal (3 3 2) face, whose straight steps have no kinks and lie only five or six rows apart. The clean slab was relaxed in each semilocal method, also from one random shake, which found nothing lower by over 0.02 eV. No other reconstruction was tried, whatever the real face does.", "method": {"PBEsol": "Plane-wave PAW in the DFT code, with a cutoff of 420 eV (the middle of a smooth one), 3 × 3 k-points centred on Γ, Gaussian smearing of 0.15 eV extrapolated to zero, and a dipole correction. Sites and saddles were run without spin, unless a test of each found a lower magnetic state. Each site and saddle is converged to 0.03 eV/Å on DFT's own forces, and each saddle's DFT curvature along its path is negative or nearly zero, unless a doubt says otherwise. Forces had an SCF tolerance of 1e-6 eV an atom, which is looser than the default. Each energy had the default, and the program's search for lower electronic states. In a magnetic slab that search keeps the order of the slab's moments.", "r²SCAN+rVV10": "Converged in the same way at its own lattice constant (+0.4%), with a cutoff of 450 eV. Its points began at PBEsol's, and it had no search of its own for other sites or paths.", "RPBE": "Converged in the same way at its own lattice constant (+2.7%), with a cutoff of 420 eV. Its points began at PBEsol's, and it had no search of its own for other sites or paths.", "search": "The learned potential PET-MAD-S v1.6.0 and then PET-OMAD-S v1.0.0, corrected to this case's 30 PBEsol points, proposed the structures. From 19 unlike places it found 7 sites and traced 5 paths between sites, and 3 exchanges with one surface atom, of which DFT followed the lowest if it came within about 0.6 eV of the hops. Every energy here is DFT's, but which sites a saddle joins, and the stability of each point in other directions, rest on that corrected potential.", "left_out": "The energies have no zero-point or thermal part, and no spin–orbit coupling. The cell is neutral, and the surface has no defects but those named."}, "known_errors": ["Against 5 measured barriers along steps, r²SCAN+rVV10's median error is 35% (0.27 eV), and against 10 measured Ehrlich–Schwoebel barriers it is 0.15 eV (120% of their mean size), with 0.68 eV the worst. PBEsol's are 39% and 136%, and RPBE's 30% and 98%. Always guessing the median measured value would err by 18% and 0.05 eV (44%), so both miss our marks. It was noticed afterwards that one measured descent probably counts from a trap at the step's brink. Counted so, r²SCAN+rVV10's median error falls to 0.10 eV (85%), which still misses. Real steps have kinks, at which descent can be easier. On flat faces, mostly of metals, r²SCAN+rVV10's barriers have a median error of 26% against 87 measurements, which misses our mark of 20%.", "Against 26 measured adsorption energies of metal atoms, nearly all on metals, r²SCAN+rVV10's median error is 26% (0.53 eV; always guessing the measured median gives 15%), and it binds too strongly in 21. That misses our mark of 10%.", "A harder search from other starts, begun on another potential, was made for 7 random cases of this sort (1 slower one had not ended, and may do worse). It changed none of 27 barriers by over 0.03 eV, and 1 more had a value in only one of the searches. Rearranged structures are only met by chance, and it met one over 0.1 eV below the usual search's lowest in none of those cases.", "In 4 random cases at steps, one more layer with a finer k-mesh and more vacuum changed barriers by a mean of 0.02 eV (4% of their mean size) and at most 0.05 eV, and adsorption energies by a mean of 0.01 eV (1% or less of their mean size) and at most 0.01 eV. It changed one case's Ehrlich–Schwoebel barriers by more, from +0.09 to -0.06 eV by a hop, and from -0.07 to -0.16 by exchange. Wider terraces weren't tried. "], "meanings": "An adsorption energy is from the clean slab and the free atom, and is negative where the atom binds. The terrace's hop runs along the step, between the first and second rows behind the edge's own. A barrier for descending counts from the lowest site at the brink, or from the terrace's if the brink has none. An Ehrlich–Schwoebel barrier is the descent's saddle less that of the terrace's hop. In an exchange the adatom takes the place of an atom of the edge, and pushes it out to the step's foot. Exchange on the terrace and along the foot isn't covered, though on some (100) faces it is the terrace's easier move.", "doubts": ["Some of these results are doubtful; see the notes after them."], "energies_eV": {"barrier for hopping on the terrace": {"PBEsol": 0.099, "r²SCAN+rVV10": 0.105, "RPBE": 0.08}, "barrier for hopping along the step's foot": {"PBEsol": 0.367, "r²SCAN+rVV10": 0.372, "RPBE": 0.284}, "barrier for descending by a hop": {"PBEsol": 0.41, "r²SCAN+rVV10": 0.429, "RPBE": 0.307}, "Ehrlich–Schwoebel barrier, by a hop": {"PBEsol": 0.364, "r²SCAN+rVV10": 0.392, "RPBE": 0.27}, "barrier for descending by exchange": {"PBEsol": 0.354, "r²SCAN+rVV10": 0.319, "RPBE": 0.333}, "Ehrlich–Schwoebel barrier, by exchange": {"PBEsol": 0.307, "r²SCAN+rVV10": 0.282, "RPBE": 0.295}, "energy at the step's foot, from the terrace": {"PBEsol": -0.757, "r²SCAN+rVV10": -0.777, "RPBE": -0.537}, "adsorption energy at the step's foot": {"PBEsol": -4.728, "r²SCAN+rVV10": -4.721, "RPBE": -3.627}}, "agreement_between_methods": ["The barrier for hopping along the step's foot spans 0.088 eV among these 3 methods, or 26% of their mean size.", "The adsorption energy at the step's foot spans 1.101 eV among these 3 methods, or 25% of their mean size.", "Of descent by a hop and descent by exchange, descent by a hop is lower in RPBE, while descent by exchange is lower in PBEsol and r²SCAN+rVV10.", "They agree on the sign of each energy that more than one of them gives."], "rates_per_second": {"about": "At 25, 100, 250 and 400 °C, for crossing one copy of that saddle from the site that its barrier counts from, by transition-state theory with no tunnelling or recrossing. Every method takes PBEsol's prefactors, which treat the adatom alone, on a held slab, as a quantum harmonic oscillator. The prefactors haven't been checked against measurements, and an error of 0.1 eV in a barrier changes a rate 49-fold at 25 °C and 5.6-fold at 400 °C.", "hopping on the terrace": {"prefactor": "1.4e12, 1.4e12, 1.4e12, 1.4e12 (from vibrations of 1.8, 1.9 and 4.0 THz at the site, and 2.4 and 4.0 THz across the saddle)", "note": "The barrier is under 3 kT from 100 °C in RPBE, and from 250 °C in PBEsol and r²SCAN+rVV10. The motion is then no longer by separate hops, and the rate is only a scale.", "PBEsol": "3.0e10, 6.4e10, 1.6e11, 2.5e11", "r²SCAN+rVV10": "2.4e10, 5.3e10, 1.4e11, 2.3e11", "RPBE": "6.2e10, 1.2e11, 2.4e11, 3.5e11", "fastest_over_slowest": "2.6, 2.2, 1.7, 1.5"}, "hopping along the step's foot": {"prefactor": "1.8e12, 1.8e12, 1.8e12, 1.8e12 (from vibrations of 2.1, 3.4 and 3.8 THz at the site, and 3.4 and 4.5 THz across the saddle)", "PBEsol": "1.1e6, 2.0e7, 5.2e8, 3.2e9", "r²SCAN+rVV10": "9.2e5, 1.7e7, 4.7e8, 2.9e9", "RPBE": "2.8e7, 2.6e8, 3.3e9, 1.3e10", "fastest_over_slowest": "31, 15, 7, 4.6"}, "descending by a hop": {"prefactor": "1.4e12, 1.4e12, 1.4e12, 1.4e12 (from vibrations of 1.7, 2.0 and 4.0 THz at the site, and 2.5 and 4.1 THz across the saddle)", "PBEsol": "1.6e5, 4.0e6, 1.6e8, 1.2e9", "r²SCAN+rVV10": "7.8e4, 2.2e6, 1.0e8, 8.5e8", "RPBE": "9.0e6, 9.9e7, 1.5e9, 7.0e9", "fastest_over_slowest": "1.2e2, 44, 15, 8.2"}, "descending by exchange": {"prefactor": "1.4e12, 1.4e12, 1.4e12, 1.4e12 (assumed to be that for hopping on the terrace, so these rates may be tenfold off or more)", "PBEsol": "1.5e6, 2.3e7, 5.4e8, 3.1e9", "r²SCAN+rVV10": "5.7e6, 6.9e7, 1.2e9, 5.7e9", "RPBE": "3.3e6, 4.5e7, 8.7e8, 4.5e9", "fastest_over_slowest": "3.9, 3, 2.2, 1.8"}}, "sites_and_saddles_in_PBEsol": {"terrace site": {"nearest_neighbours_A": "2 Pd at 2.65, 1 Pd at 2.66", "distance_beyond_the_edge's_row_A": -3.87, "height_over_the_edge's_row_A": 2.23, "most_displaced_atom_of_the_slab": "Pd, by 0.05 Å", "adatom's_Bader_charge_e": 0.55, "adatom's_Hirshfeld_moment_muB": 0.0, "change_in_the_work_function_eV": -0.35, "atoms_around_the_adatom_A": "In 0.00 0.00 0.00; Pd -1.40 -0.41 -2.21; Pd 1.41 -0.41 -2.21; Pd 0.00 1.94 -1.81; Pd 0.00 -2.70 -2.61; Pd -2.74 1.91 -1.83; Pd 2.75 1.91 -1.83"}, "saddle on the terrace": {"energy_over_the_terrace_site_eV": 0.099, "nearest_neighbours_A": "2 Pd at 2.59, 1 Pd at 3.11", "distance_beyond_the_edge's_row_A": -3.45, "height_over_the_edge's_row_A": 2.24, "most_displaced_atom_of_the_slab": "Pd, by 0.09 Å", "adatom's_Bader_charge_e": 0.54, "adatom's_Hirshfeld_moment_muB": 0.0, "change_in_the_work_function_eV": -0.36, "adatom's_rough_share_of_the_motion_along_the_path": 0.95, "atoms_around_the_adatom_A": "In 0.00 0.00 0.00; Pd -0.70 -0.84 -2.35; Pd 0.73 1.55 -1.95; Pd -2.02 1.47 -1.86; Pd 2.06 -0.81 -2.25; Pd 0.70 -3.12 -2.72; Pd -0.67 3.82 -1.60; Pd -3.42 -0.81 -2.31; Pd 3.45 1.50 -1.93"}, "site at the brink": {"energy_over_the_terrace_site_eV": 0.052, "nearest_neighbours_A": "1 Pd at 2.63, 1 Pd at 2.64, 1 Pd at 2.67", "distance_beyond_the_edge's_row_A": -1.53, "height_over_the_edge's_row_A": 2.18, "most_displaced_atom_of_the_slab": "Pd, by 0.07 Å", "adatom's_Bader_charge_e": 0.53, "adatom's_Hirshfeld_moment_muB": 0.0, "change_in_the_work_function_eV": -0.36, "atoms_around_the_adatom_A": "In 0.00 0.00 0.00; Pd -1.41 -0.41 -2.19; Pd 1.41 -0.41 -2.19; Pd 0.00 1.95 -1.83; Pd 0.00 -2.70 -2.57; Pd -2.75 1.90 -1.86; Pd 2.75 1.90 -1.86"}, "saddle of the descent by a hop": {"energy_over_the_terrace_site_eV": 0.463, "nearest_neighbours_A": "1 Pd at 2.57, 1 Pd at 2.58", "distance_beyond_the_edge's_row_A": 1.12, "height_over_the_edge's_row_A": 1.87, "most_displaced_atom_of_the_slab": "Pd, by 0.07 Å", "adatom's_Bader_charge_e": 0.53, "adatom's_Hirshfeld_moment_muB": 0.0, "change_in_the_work_function_eV": -0.44, "adatom's_rough_share_of_the_motion_along_the_path": 0.96, "atoms_around_the_adatom_A": "In 0.00 0.00 0.00; Pd 1.43 -0.76 -2.00; Pd -1.43 -0.76 -2.00; Pd 0.00 -3.05 -2.35; Pd 0.00 0.58 -3.89; Pd 4.12 -0.77 -2.03; Pd -4.13 -0.77 -2.03"}, "saddle of the descent by exchange": {"energy_over_the_terrace_site_eV": 0.406, "nearest_neighbours_A": "1 Pd at 2.54, 1 Pd at 2.61, 1 Pd at 2.62", "distance_beyond_the_edge's_row_A": -0.87, "height_over_the_edge's_row_A": 1.7, "most_displaced_atom_of_the_slab": "Pd, by 0.97 Å, with its neighbours 1 In at 2.54, 2 Pd at 2.57, 1 Pd at 2.80, 1 Pd at 2.81 Å", "adatom's_Bader_charge_e": 0.55, "adatom's_Hirshfeld_moment_muB": 0.0, "change_in_the_work_function_eV": -0.26, "adatom's_rough_share_of_the_motion_along_the_path": 0.33, "atoms_around_the_adatom_A": "In 0.00 0.00 0.00; Pd -0.02 2.12 -1.40; Pd 1.41 -1.17 -1.86; Pd -1.43 -1.17 -1.86; Pd 2.62 1.18 -1.48; Pd -2.66 1.18 -1.49; Pd -0.01 0.19 -3.78; Pd -0.01 -3.45 -2.25"}, "site at the step's foot": {"energy_over_the_terrace_site_eV": -0.757, "nearest_neighbours_A": "1 Pd at 2.67, 2 Pd at 2.70, 2 Pd at 2.73", "distance_beyond_the_edge's_row_A": 2.41, "height_over_the_edge's_row_A": 0.06, "most_displaced_atom_of_the_slab": "Pd, by 0.11 Å", "adatom's_Bader_charge_e": 0.59, "adatom's_Hirshfeld_moment_muB": 0.0, "change_in_the_work_function_eV": -0.12, "atoms_around_the_adatom_A": "In 0.00 0.00 0.00; Pd 0.00 -1.05 -2.45; Pd 1.38 1.31 -1.92; Pd -1.39 1.31 -1.92; Pd 1.37 -2.32 -0.42; Pd -1.38 -2.32 -0.42; Pd 2.75 -1.00 -2.35; Pd -2.75 -1.00 -2.35; Pd 0.00 3.61 -1.56"}, "saddle along the step's foot": {"energy_over_the_terrace_site_eV": -0.39, "nearest_neighbours_A": "1 Pd at 2.53, 1 Pd at 2.55, 2 Pd at 2.93", "distance_beyond_the_edge's_row_A": 2.43, "height_over_the_edge's_row_A": 0.12, "most_displaced_atom_of_the_slab": "Pd, by 0.17 Å", "adatom's_Bader_charge_e": 0.6, "adatom's_Hirshfeld_moment_muB": 0.0, "change_in_the_work_function_eV": -0.16, "adatom's_rough_share_of_the_motion_along_the_path": 0.95, "atoms_around_the_adatom_A": "In 0.00 0.00 0.00; Pd 0.00 1.39 -2.11; Pd 0.00 -2.51 -0.44; Pd -1.36 -1.02 -2.38; Pd 1.36 -1.02 -2.38; Pd -2.74 1.30 -2.01; Pd 2.74 1.30 -2.01; Pd -2.74 -2.38 -0.50; Pd 2.74 -2.38 -0.50"}}, "clean_surface": {"work_function_eV": {"PBEsol": 5.19, "r²SCAN+rVV10": 5.08, "RPBE": 4.87}, "largest_Hirshfeld_moment_of_an_atom_muB": {"PBEsol": 0.0, "r²SCAN+rVV10": 0.47, "RPBE": 0.37}}, "free_atom": {"moment_muB": {"PBEsol": 1.0, "r²SCAN+rVV10": 1.0, "RPBE": 1.0}}, "notes_on_the_results": {"doubts": ["For the terrace site, saddle on the terrace, site at the brink, saddle of the descent by a hop, saddle of the descent by exchange, site at the step's foot, saddle along the step's foot and clean slab, the program warned in PBEsol that it couldn't rule out a lower magnetic state.", "The clean slab is magnetic in r²SCAN+rVV10 (up to 0.47 μB on an atom) and RPBE (up to 0.37 μB on an atom), but not in PBEsol. That magnetism may be an error of the functional, which its values then carry."]}, "run_times": ["r²SCAN+rVV10 relaxation of a bulk metal in the DFT code (1 atoms): 9 s on 8 vCPUs (AMD EPYC).", "r²SCAN+rVV10 relaxation of a clean slab (96 atoms): 2,330 s on 16 vCPUs (Intel Xeon).", "PBEsol relaxation of a bulk metal in the DFT code (1 atoms): 7 s on 8 vCPUs (AMD EPYC).", "PBEsol relaxation of a clean slab, 2 runs (96 atoms): 336 to 835 s each on 16 vCPUs (AMD EPYC, AMD EPYC 9755).", "search for sites and paths on the learned potential PET-MAD-S v1.6.0 (97 atoms): 419 s on 8 vCPUs (AMD EPYC).", "PBEsol single points that steer the search in the DFT code, 5 runs (97 atoms): 11 to 20 s each on one H100.", "search for sites and paths on the learned potential PET-OMAD-S v1.0.0, corrected to the DFT points so far, 3 runs (97 atoms): 111 to 211 s each on 8 vCPUs (AMD EPYC, Intel Xeon).", "PBEsol points that settle a minimum, and its search for lower states, in the DFT code, 3 runs (97 atoms): 47 to 56 s each on one H100.", "PBEsol points that settle a saddle, and its search for lower states, in the DFT code, 4 runs (97 atoms): 52 to 88 s each on one H100.", "PBEsol single point of a clean slab, with the search for lower states, in the DFT code (96 atoms): 1,041 s on 16 vCPUs (AMD EPYC).", "PBEsol states of a free atom in the DFT code (1 atoms): 49 s on 8 vCPUs (AMD EPYC).", "PBEsol single points for the adatom's vibrations in the DFT code, 6 runs (97 atoms): 23 to 35 s each on one H100.", "r²SCAN+rVV10 single point of a clean slab, with the search for lower states, in the DFT code (96 atoms): 1,230 s on 16 vCPUs (AMD EPYC 9755).", "r²SCAN+rVV10 states of a free atom in the DFT code (1 atoms): 169 s on 8 vCPUs (AMD EPYC).", "r²SCAN+rVV10 points that settle a minimum, and its search for lower states, in the DFT code, 3 runs (97 atoms): 36 to 39 s each on one H100.", "r²SCAN+rVV10 points that settle a saddle, and its search for lower states, in the DFT code, 4 runs (97 atoms): 45 to 171 s each on one H100.", "RPBE relaxation of a bulk metal in the DFT code (1 atoms): 12 s on 8 vCPUs (AMD EPYC).", "RPBE relaxation of a clean slab, 2 runs (96 atoms): 258 to 980 s each on 16 vCPUs (AMD EPYC 9755).", "RPBE single point of a clean slab, with the search for lower states, in the DFT code (96 atoms): 571 s on 16 vCPUs (AMD EPYC).", "RPBE states of a free atom in the DFT code (1 atoms): 86 s on 8 vCPUs (AMD EPYC).", "RPBE points that settle a minimum, and its search for lower states, in the DFT code, 3 runs (97 atoms): 27 to 33 s each on one H100.", "RPBE points that settle a saddle, and its search for lower states, in the DFT code, 4 runs (97 atoms): 38 to 71 s each on one H100."]}